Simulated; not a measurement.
{"formula": "C4H12O14P2Zn", "space_group": "P-1", "property": "relaxed structure and formation energy", "method": {"name": "r²SCAN+rVV10", "program": "dft", "known_error": "On molecular and organic crystals with hydrogen in our tests, none with a Hubbard U, it put 14 formation energies 0.1 eV per atom below their measured enthalpies, and made volumes 5% too small, on average. Its competing phases and elements may have used any of our builds. Put on one zero, their energies agreed within 0.13 meV per atom in nine of ten, but about one magnetic run in fifty ended in another state."}, "notes": ["The hull is built from a list of measured and predicted phases of these elements, in the same method. Most of those were relaxed by a learned potential and then loosely by DFT, which in a few left the potential's cell as it was.", "The formation energy leaves out zero-point energy, which matters with so much hydrogen.", "An organic compound can lie far above the hull and still keep, since its bonds change only over high barriers.", "The groups are judged by their atoms' distances, and leave out bonds to metals.", "A label such as H1 counts that element's sites, in the structure's order.", "Our list of phases has no other structure of this formula, so none was compared.", "The gap in r²SCAN+rVV10 is typically 20 to 30% too narrow, by our tests."], "structure": {"cell": {"a": 5.085, "b": 5.202, "c": 11.654, "alpha": 79.33, "beta": 88.55, "gamma": 84.78}, "sites": [["Zn", "1a", 0, 0, 0], ["H", "2i", 0.0227, 0.8682, 0.6904], ["H", "2i", 0.19, 0.2389, 0.4049], ["H", "2i", 0.2052, 0.2365, 0.8012], ["H", "2i", 0.3867, 0.8324, 0.8232], ["H", "2i", 0.4394, 0.1736, 0.8915], ["H", "2i", 0.4493, 0.7228, 0.4641], ["C", "2i", 0.0254, 0.3028, 0.3447], ["C", "2i", 0.2081, 0.6042, 0.5879], ["P", "2i", 0.2645, 0.4423, 0.1459], ["O", "2i", 0.0898, 0.5124, 0.2555], ["O", "2i", 0.1432, 0.2382, 0.0963], ["O", "2i", 0.2924, 0.7077, 0.0709], ["O", "2i", 0.2813, 0.1021, 0.8641], ["O", "2i", 0.2938, 0.792, 0.5092], ["O", "2i", 0.3008, 0.3741, 0.6044], ["O", "2i", 0.4625, 0.669, 0.7959]], "relaxed_in": "r²SCAN+rVV10", "before_relaxation": {"source": "a measured one from the Crystallography Open Database", "space_group": "P-1", "cell": {"a": 5.215, "b": 5.223, "c": 11.935, "alpha": 79.06, "beta": 87.52, "gamma": 85.15}, "sites": [["Zn", "1a", 0, 0, 0], ["H", "2i", 0.038, 0.875, 0.692], ["H", "2i", 0.169, 0.23, 0.395], ["H", "2i", 0.259, 0.223, 0.796], ["H", "2i", 0.382, 0.784, 0.84], ["H", "2i", 0.421, 0.181, 0.904], ["H", "2i", 0.432, 0.742, 0.457], ["C", "2i", 0.0066, 0.2947, 0.3404], ["C", "2i", 0.2171, 0.6064, 0.5901], ["P", "2i", 0.2459, 0.4397, 0.145], ["O", "2i", 0.0723, 0.5036, 0.2518], ["O", "2i", 0.1336, 0.2345, 0.0976], ["O", "2i", 0.2745, 0.7044, 0.0718], ["O", "2i", 0.2904, 0.1046, 0.8682], ["O", "2i", 0.3006, 0.7899, 0.5115], ["O", "2i", 0.3027, 0.3789, 0.6078], ["O", "2i", 0.4887, 0.6676, 0.7997]]}}, "values": {"formation_energy_eV_per_atom": -1.259, "energy_above_hull_meV_per_atom": 83, "cohesive_energy_eV_per_atom": 4.52, "band_gap_eV": 4.85, "gap_is_direct": false, "least_direct_gap_eV": 5.17, "density_g_per_cm3": 2.27, "volume_Å3_per_atom": 9.14, "magnetic_order": "none", "covalent_groups_of_non_metals_per_formula_unit": {"C2H4O6P": 2, "H2O": 2}, "dimensions_of_bonding": 1, "is_polar": false, "nearest_neighbours_Å": {"H–O": 0.98, "H–C": 1.09, "C–O": 1.23, "P–O": 1.49, "Zn–O": 2.01}, "neighbours": {"Zn": "6 O (2 at 2.01, 2 at 2.10 and 2 at 2.13 Å) [ZnO₆ octahedron, angles 85 to 95°]", "H1 and H2": "1 C at 1.09 Å", "H3": "1 O at 0.98 Å, facing 1 O at 1.94 Å (O–H···O 148°)", "H4, H5 and H6": "1 O at 1.00 to 1.01 Å, facing 1 O at 1.58 to 1.65 Å (O–H···O 177°)", "C1": "2 H at 1.09 Å (107° apart), 1 O at 1.42 Å and 1 C at 1.50 Å (O–C–C 109°)", "C2": "2 O at 1.23 and 1.31 Å (125° apart) and 1 C at 1.50 Å", "P": "4 O at 1.49 to 1.62 Å", "O1": "1 C at 1.42 Å and 1 P at 1.62 Å (C–O–P 118°)", "O2 and O3": "1 P at 1.49 to 1.51 Å and 1 Zn at 2.01 to 2.10 Å (P–O–Zn 130 to 169°)", "O4": "2 H at 0.98 and 1.00 Å (106° apart) and 1 Zn at 2.13 Å", "O5": "1 H at 1.01 Å and 1 C at 1.31 Å", "O6": "1 C at 1.23 Å", "O7": "1 H at 1.00 Å and 1 P at 1.57 Å"}, "lowest_mixture_of_other_formulas": [{"formula": "Zn(H2PO4)2·2H2O", "space_group": "P2_1/c", "share_of_atoms": 0.636, "formation_energy_eV_per_atom": -1.606, "structure_is_from": "the Materials Project"}, {"formula": "H2O", "space_group": "R-3", "share_of_atoms": 0.182, "formation_energy_eV_per_atom": -1.067, "structure_is_from": "the Materials Project"}, {"formula": "CO2", "space_group": "Pa-3", "share_of_atoms": 0.091, "formation_energy_eV_per_atom": -1.384, "structure_is_from": "the Materials Project"}, {"formula": "C", "share_of_atoms": 0.091}], "energy_above_that_mixture_meV_per_atom": 83}, "measured": ["Measured at 300 K: a = 5.215 Å, b = 5.223 Å, c = 11.935 Å, α = 79.06°, β = 87.52° and γ = 85.15° (Lis, Acta Crystallographica C, 1994; COD 2009467). The relaxed volume is 5.1% smaller. In the measured cell, the relaxed fractional coordinates put every atom but H within 0.15 Å of its measured place, and every H within 0.30 Å. A measured place of H is often rough, above all where it was found with X-rays, which hardly see H and put it too near the atom that it is bonded to.", "Measured: volume 9.63 Å³/atom (300 K, diffraction)."], "notes_on_the_results": {"notes": ["DFT reaches this structure both by itself and after a learned potential has taken the relaxation's first steps. No distortion of lower symmetry was looked for, except any that an order of spins or orbitals brings, so the crystal may be unstable against one.", "Its volume ends 5% smaller than in the measured structure from which it began. The calculation leaves out thermal and zero-point expansion.", "Through its 6 O, Zn shares corners with 4 P. Through its 4 O, P shares corners with 2 Zn. That count leaves out C.", "The strongest bonds, judged by their lengths, form chains, and the shortest contact between those is H–O at 1.58 Å. Between atoms other than H it is O–O at 2.59 Å.", "The formation energy is relative to hcp Zn, H₂ molecules, graphite, black P (measured enthalpies usually start from red P or else from white P, which lies higher) and O₂ molecules.", "The relaxed crystal is itself among the listed phases, and the Materials Project or the COD lists a sample in its space group.", "No moments survive from a start with parallel spins.", "The band gap is indirect, from Γ to the zone-boundary point k = (0.5, 0.5, 0). The least direct gap lies at the zone-boundary point k = (0.5, 0.5, 0). Here k is in the reciprocal axes of the conventional cell."]}, "run_times": {"relaxation_and_ground_state": ["The learned potential PET-MAD, first guess at the structure, which DFT may not use (33 atoms): 29 s on 4 vCPUs (AMD EPYC).", "r²SCAN+rVV10 single point, 2 runs (33 atoms, spin-polarised): 11 s (32 k-points) and 12 s (36 k-points) on 16 vCPUs (AMD EPYC).", "r²SCAN+rVV10 relaxation, 4 runs (33 atoms): from 12 s (24 k-points, 7 steps) to 30 s (36 k-points, 15 steps) on 16 vCPUs (AMD EPYC), summing to 75 s.", "r²SCAN+rVV10 single point with band energies, 3 runs (33 atoms, 36 k-points): from 7 s (bands at 15 k-points) to 16 s (bands at 134 k-points) on 16 vCPUs (AMD EPYC), summing to 32 s.", "Together these used 37 vCPU-minutes."]}}